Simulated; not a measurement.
{"formula": "Sr3Pd2Ag", "space_group": "Pnma", "property": "plasma frequency and Fermi velocity", "method": {"name": "r²SCAN", "program": "The DFT code and BoltzTraP2 26.3.1", "known_error": "In our tests on 28 metals, its plasma frequencies missed the measured ones by 13% in the median and were mostly too high, most of all in the magnets Fe and FeSn, at 1.7 and 2.6 times the measured."}, "notes": ["BoltzTraP2 interpolated the bands from 990 irreducible k-points. The sums over the Fermi surface are at 300 K, without spin–orbit coupling. The plasma frequency is Drude's, unscreened. All electrons are taken to have one mean free path λ, which isn't calculated. Correlations that make electrons heavier are left out."], "values": {"plasma_frequency_eV": 2.23, "rms_fermi_velocity_1e5_m_per_s": 3.25, "resistivity_times_mean_free_path_1e-16_ohm_m2": 35.1, "lowest_plasma_frequency_eV": 2.13, "highest_plasma_frequency_eV": 2.34, "resistivity_times_mean_free_path_along_best_axis_1e-16_ohm_m2": 32.9, "resistivity_times_mean_free_path_along_worst_axis_1e-16_ohm_m2": 37.0}, "structure": {"cell": {"a": 12.496, "b": 4.498, "c": 12.413}, "sites": [["Sr", "4c", 0.0547, 0.25, 0.1237], ["Sr", "4c", 0.2044, 0.25, 0.8099], ["Sr", "4c", 0.3794, 0.25, 0.0602], ["Pd", "4c", 0.3116, 0.25, 0.4946], ["Pd", "4c", 0.4822, 0.25, 0.8122], ["Ag", "4c", 0.1275, 0.25, 0.3722]], "relaxed_in": "r²SCAN", "starting_structure": "a calculated one from the Alexandria database"}, "ground_state": {"method": "r²SCAN", "program": "dft", "energy_above_hull_meV_per_atom": 49, "magnetic_order": "none"}, "notes_on_the_results": {"notes": ["The plasma frequency is 2.34 eV along a, 2.23 along c and 2.13 along b, with a root mean square of 2.23. On their own k-mesh, these sums have 0.53 states per eV and atom at the Fermi level.", "The resistivity times λ is 32.9 × 10⁻¹⁶ Ω m² along a, 35.5 along c and 37.0 along b, with a harmonic mean of 35.1."]}, "run_times": {"this_property": ["r²SCAN single point with band energies, 10 runs (24 atoms, 84 k-points): from 46 s (bands at 28 k-points) to 3.0 min (bands at 166 k-points) on 16 vCPUs (Intel Xeon), summing to 21 min.", "BoltzTraP2, band interpolation and Boltzmann transport, 5 runs (24 atoms, 10 bands): from 2 s (28 irreducible k-points) to 7 s (990 irreducible k-points) on 4 vCPUs (Intel Xeon), summing to 18 s.", "Together these used 5.5 vCPU-hours."]}}